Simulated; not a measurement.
{"formula": "LiB3O5", "space_group": "Pna2_1", "property": "the formation energy and the cohesive energy", "method": {"name": "the RPA on formation and cohesion, starting from the crystal as relaxed in r²SCAN", "program": "VASP 6.6.1", "as_run": ["VASP calculated the energy by the RPA, with exact exchange, on r²SCAN's orbitals, for the structure that r²SCAN relaxed, and moved no atom."], "by_quantity": ["formation energy, cohesive energy: RPA"], "in_general": "Exact exchange plus correlation in the random-phase approximation (RPA), on r²SCAN's orbitals, for the relaxed crystal, its elements and most free atoms, without vibrations. It takes metals and magnets. In our tests it missed 41 measured formation enthalpies by 0.05 eV per atom on average, and r²SCAN by 0.07. Twelve light insulators' cohesive energies were 0.1 to 0.4 eV per atom below the measurements in Goldzak et al. (2022). VASP gives the exchange and correlation energies. In a second check, our DFT code repeats them for the crystal and most elements, but no free atom. Our own scripts combine and extrapolate runs with several cutoffs, k-meshes, boxes and frozen cores.", "caveats": ["In our tests the RPA bound most nonmagnetic oxides and fluorides too weakly, usually by under 0.1 eV per atom, and at worst by about 0.2.", "The error is judged from the changes with the k-mesh and from tests against a second program. The cohesive energy's error also has an allowance for the free atoms, which is largest, and partly a guess, for an open d shell. Both errors leave out the RPA's own error.", "The RPA's orbitals, r²SCAN's and not PBEsol's, were chosen here partly because they matched measured energies and volumes slightly better, in tests that may have included this crystal."]}, "notes": ["VASP calculated the energy by the RPA, with exact exchange, on r²SCAN's orbitals, for the structure that r²SCAN relaxed, and moved no atom.", "The error is judged from the changes with the k-mesh and from tests against a second program. The cohesive energy's error also has an allowance for the free atoms, which is largest, and partly a guess, for an open d shell. Both errors leave out the RPA's own error. Between two forms of one formula the elements cancel, which usually leaves an error of 0.01 to 0.025 eV per atom. The calculations went as far as 12 k-points for LiB₃O₅."], "structure": {"cell": {"a": 8.384, "b": 7.346, "c": 5.188}, "sites": [["Li", "4a", 0.0826, 0.0684, 0], ["B", "4a", 0.0093, 0.6647, 0.1367], ["B", "4a", 0.1576, 0.7486, 0.7589], ["B", "4a", 0.1949, 0.4422, 0.9405], ["O", "4a", 0.0589, 0.7986, 0.9628], ["O", "4a", 0.0853, 0.5032, 0.141], ["O", "4a", 0.1164, 0.2941, 0.7932], ["O", "4a", 0.1601, 0.8733, 0.5635], ["O", "4a", 0.2405, 0.5901, 0.7595]], "relaxed_in": "r²SCAN", "starting_structure": "a measured one from the Crystallography Open Database"}, "values": {"formation_energy_by_the_RPA_in_eV_per_atom": -2.63, "cohesive_energy_by_the_RPA_in_eV_per_atom": 6.02}, "notes_on_the_results": {"notes": ["Formation energy by the RPA: −2.63 ± 0.03 eV per atom, from bcc Li (space group Im-3m), α-rhombohedral B (space group R-3m) and O₂ molecules, whose energies were found beforehand. Solid Li and B are as r²SCAN+rVV10 relaxed them.", "r²SCAN itself gives a formation energy of −2.587 eV per atom. In our tests the RPA bound most nonmagnetic oxides and fluorides too weakly, usually by under 0.1 eV per atom, and at worst by about 0.2.", "Cohesive energy by the RPA: 6.02 ± 0.05 eV per atom, from free atoms, without zero-point motion. For comparison, it gives 1.43 for bcc Li, 5.59 for α-rhombohedral B and 2.46 for O₂ molecules, in eV per atom.", "r²SCAN itself gives a cohesive energy of 6.40 eV per atom. On the same structure as the RPA, exact exchange alone gives 4.6 eV per atom."], "on_the_method": {"uncertainty_of_the_calculation": {"formation energy": "0.03 eV per atom", "cohesive energy": "0.05 eV per atom"}}}, "run_times": {"this_calculation": ["Choice of k-meshes: 1 s on 4 vCPUs (AMD EPYC).", "VASP, r²SCAN ground state, 4 runs (36 atoms): from 36 s (2 k-points) to 10 min (6×6×6 k-mesh) on 16 vCPUs (AMD EPYC), summing to 14 min.", "VASP, RPA@r²SCAN total energy with its ground state (36 atoms, 2 k-points, 540 eV cutoff, all bands, 360 eV response cutoff): 68 min on 32 vCPUs (AMD EPYC).", "VASP, RPA@r²SCAN total energy at reduced cutoffs with its ground state (36 atoms, 2 k-points, 400 eV cutoff, bands to 220 eV, 150 eV response cutoff): 4.5 min on 16 vCPUs (AMD EPYC).", "VASP, RPA@r²SCAN total energy at reduced cutoffs with its ground state, 2 runs (36 atoms, 400 eV cutoff, bands to 220 eV, 150 eV response cutoff): 8.9 min (4 k-points) and 58 min (12 k-points) on 32 vCPUs.", "Together these used 77 vCPU-hours."]}}